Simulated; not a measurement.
{"formula": "InP2S6", "space_group": "R3", "property": "plasma frequency and Fermi velocity", "method": {"name": "r²SCAN+rVV10", "program": "The DFT code and BoltzTraP2 26.3.1", "known_error": "In our tests on 28 metals, its plasma frequencies missed the measured ones by 13% in the median and were mostly too high, most of all in the magnets Fe and FeSn, at 1.7 and 2.6 times the measured."}, "notes": ["BoltzTraP2 interpolated the bands from 455 irreducible k-points. The sums over the Fermi surface are at 300 K, without spin–orbit coupling. The plasma frequency is Drude's, unscreened. All electrons are taken to have one mean free path λ, which isn't calculated. Correlations that make electrons heavier are left out.", "These are the figures of the magnetic order that is given, and can change much with that order."], "caution": "The crystal's structure or ground state is in some doubt; see the notes after the results.", "values": {"plasma_frequency_eV": 1.49, "rms_fermi_velocity_1e5_m_per_s": 1.88, "resistivity_times_mean_free_path_1e-16_ohm_m2": 45.0, "lowest_plasma_frequency_eV": 0.65, "highest_plasma_frequency_eV": 1.77, "resistivity_times_mean_free_path_along_best_axis_1e-16_ohm_m2": 32.7, "resistivity_times_mean_free_path_along_worst_axis_1e-16_ohm_m2": 184, "spin_polarisation_of_current_percent": -77}, "structure": {"cell": {"a": 6.021, "c": 19.499}, "sites": [["In", "3a", 0, 0, 0], ["P", "3a", 0, 0, 0.2743], ["P", "3a", 0, 0, 0.391], ["S", "9b", 0.0094, 0.3453, 0.0851], ["S", "9b", 0.0111, 0.6677, 0.9136]], "relaxed_in": "r²SCAN+rVV10", "starting_structure": "a calculated one from the Alexandria database"}, "ground_state": {"method": "r²SCAN+rVV10", "program": "dft", "energy_above_hull_meV_per_atom": 91, "magnetic_order": "ferromagnetic", "kind_of_order_is_decided_in_this_method": false}, "notes_on_the_results": {"notes": ["The plasma frequency is 1.77 eV in the ab plane and 0.65 along c, with a root mean square of 1.49.", "The resistivity times λ is 32.7 × 10⁻¹⁶ Ω m² in the ab plane and 184 along c, with a harmonic mean of 45.0.", "The mean plasma frequency is 0.50 eV for the majority spin and 1.41 eV for the minority spin, which add in squares. In these sums the two spins have 0.11 and 0.44 states per eV and atom, with root-mean-square velocities of 1.39 and 1.99 × 10⁵ m/s. With one relaxation time, the current's spin polarisation is 77%, in favour of the minority spin.", "The remaining notes are on the crystal's structure and ground state.", "The magnetic order is undecided, since the lowest states are too close to rank with confidence. DFT often gives a metal weak moments that the real one lacks, so this one's may not be real."]}, "run_times": {"this_property": ["r²SCAN+rVV10 single point with band energies, 5 runs (9 atoms, 448 k-points, spin-polarised): from 22 s (bands at 74 k-points) to 42 s (bands at 455 k-points) on 16 vCPUs (AMD EPYC), summing to 2.7 min.", "BoltzTraP2, band interpolation and Boltzmann transport, 3 runs (9 atoms, 6 bands): from 4 s (74 irreducible k-points) to 4 s (455 irreducible k-points) on 4 vCPUs (AMD EPYC), summing to 12 s.", "Together these used 45 vCPU-minutes."]}}